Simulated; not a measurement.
{"formula": "Pd9Al2Te", "space_group": "P4/mmm", "property": "relaxed structure and formation energy", "method": {"name": "r²SCAN", "program": "dft", "known_error": "On alloys and other crystals with few anions or none in our tests, it missed measured formation enthalpies by 0.05 eV per atom and volumes by 1.5% on average. Its competing phases and elements may have used any of our builds. Put on one zero, their energies agreed within 0.13 meV per atom in nine of ten, but about one magnetic run in fifty ended in another state."}, "notes": ["A learned potential took the relaxation's first steps, and DFT finished it. No distortion of lower symmetry was looked for, except any that an order of spins or orbitals brings, so the crystal may be unstable against one.", "The values with spin–orbit coupling rest on a further run, with no atom moved. All the others leave it out.", "The hull is built from a list of measured and predicted phases of these elements, in the same method. Most of those were relaxed by a learned potential and then loosely by DFT, which in a few left the potential's cell as it was.", "In our tests the cohesive energies of 22 transition metals missed by 0.4 eV per atom on average, and a compound carries its elements' errors in proportion.", "The states at the Fermi level are averaged over about 0.1 eV.", "A label such as Pd1 counts that element's sites, in the structure's order.", "The formation energy is relative to fcc Pd (ferromagnetic in r²SCAN, unlike the real metal; the moments lower that metal by about 10 meV per Pd atom), fcc Al and trigonal Te.", "Our list of phases has no other structure of this formula, so none was compared."], "values": {"formation_energy_eV_per_atom": -0.471, "energy_above_hull_meV_per_atom": 57, "cohesive_energy_eV_per_atom": 4.33, "band_gap_eV": 0.0, "states_at_fermi_level_per_eV_per_atom": 0.65, "unenhanced_sommerfeld_coefficient_mJ_per_K2_per_mol_of_atoms": 1.54, "density_g_per_cm3": 10.36, "volume_Å3_per_atom": 15.22, "magnetic_order": "none", "formation_energy_with_spin_orbit_eV_per_atom": -0.466, "band_gap_with_spin_orbit_eV": 0.0, "states_at_fermi_level_with_spin_orbit_per_eV_per_atom": 0.66, "dimensions_of_bonding": 3, "is_polar": false, "nearest_neighbours_Å": {"Pd–Al": 2.7, "Pd–Pd": 2.72, "Pd–Te": 2.79}, "neighbours": {"Pd1": "4 Te at 2.79 Å and 8 Pd at 2.88 Å", "Pd2": "4 Al at 2.70 Å and 8 Pd (4 at 2.74 and 4 at 2.79 Å) [cuboctahedron]", "Pd3": "8 Pd (4 at 2.72 and 4 at 2.74 Å) and 4 Al at 2.79 Å [cuboctahedron]", "Pd4": "8 Pd (2 at 2.72, 4 at 2.79 and 2 at 2.88 Å), 2 Al at 2.76 Å and 2 Te at 2.88 Å", "Al": "12 Pd (4 at 2.70, 4 at 2.76 and 4 at 2.79 Å) [cuboctahedron]", "Te": "12 Pd (4 at 2.79 and 8 at 2.88 Å) [TePd₁₂ cuboctahedron]"}, "shortest_distances_of_other_pairs_Å": {"Al–Al": 3.68}, "lowest_mixture_of_other_formulas": [{"formula": "Pd5Al", "space_group": "Pnma", "share_of_atoms": 0.479, "formation_energy_eV_per_atom": -0.463, "structure_is_from": "the Materials Project"}, {"formula": "Pd13Al5", "space_group": "C2/m", "share_of_atoms": 0.312, "formation_energy_eV_per_atom": -0.714, "structure_is_by_analogy": true}, {"formula": "Pd3Te2", "space_group": "R32", "share_of_atoms": 0.208, "formation_energy_eV_per_atom": -0.398, "structure_is_from": "OQMD"}], "energy_above_that_mixture_meV_per_atom": 57}, "structure": {"cell": {"a": 3.941, "c": 11.757}, "sites": [["Pd", "1a", 0, 0, 0], ["Pd", "2e", 0, 0.5, 0.5], ["Pd", "2g", 0, 0, 0.3381], ["Pd", "4i", 0, 0.5, 0.1784], ["Al", "2h", 0.5, 0.5, 0.3433], ["Te", "1c", 0.5, 0.5, 0]], "relaxed_in": "r²SCAN", "before_relaxation": {"source": "a calculated one from the Alexandria database", "space_group": "P4/mmm", "cell": {"a": 3.981, "c": 11.836}, "sites": [["Pd", "1a", 0, 0, 0], ["Pd", "2e", 0, 0.5, 0.5], ["Pd", "2g", 0, 0, 0.3378], ["Pd", "4i", 0, 0.5, 0.178], ["Al", "2h", 0.5, 0.5, 0.3437], ["Te", "1c", 0.5, 0.5, 0]]}}, "notes_on_the_results": {"notes": ["Through its 4 Te, Pd1 shares edges with 12 Pd, and corners with 20 Pd (Pd–Te–Pd 119 to 180°). Through its 2 Te, Pd4 shares edges with 3 Pd, and corners with 16 Pd (Pd–Te–Pd 58 to 180°). That count leaves out Al.", "No lower state came from starting with parallel spins."]}, "run_times": {"relaxation_and_ground_state": ["The learned potential PET-MAD, first guess at the structure, which DFT may not use (12 atoms): 10 s on 4 vCPUs (Intel Xeon).", "r²SCAN single point, 5 runs (12 atoms): from 17 s (243 k-points, light settings) to 34 s (50 k-points, spin-polarised) on 4 vCPUs (Intel Xeon), summing to 2.4 min.", "r²SCAN relaxation (12 atoms, 196 k-points, 5 steps): 13 s on 16 vCPUs (Intel Xeon).", "r²SCAN single point with band energies (12 atoms, 256 k-points, bands at 126 k-points): 7 s on 16 vCPUs (AMD EPYC).", "r²SCAN single point with density of states (12 atoms, 128 k-points, 1,024-point k-mesh for the density of states): 7 s on 16 vCPUs (AMD EPYC).", "r²SCAN+SOC single point with density of states (12 atoms, 128 k-points, 1,024-point k-mesh for the density of states): 15 s on 16 vCPUs (AMD EPYC).", "Together these used 22 vCPU-minutes."]}}